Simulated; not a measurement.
{"formula": "Cs2BaCeO4", "space_group": "P2/m", "property": "spin–orbit splittings at the band edges", "method": {"name": "r²SCAN with spin–orbit coupling", "program": "dft", "known_error": "In our tests on 11 semiconductors with no atom heavier than tellurium, r²SCAN's split-off energies were typically 5% under the measured ones (in Carrier and Wei, arXiv:cond-mat/0403409), while its gaps are usually too narrow, and its spin splittings have had only one test against measurement (Sakano et al., arXiv:1205.3005)."}, "notes": ["The bands, and so the gap, were made self-consistent with spin–orbit coupling, with no atom moved.", "The crystal has an inversion, which with time reversal keeps every level twofold, so no band's spins are split.", "Coordinates of k are in the reciprocal axes of the conventional cell.", "The remaining notes are on the crystal's structure and ground state.", "The gap in r²SCAN is typically 20 to 30% too narrow, by our tests."], "structure": {"cell": {"a": 6.682, "b": 3.763, "c": 7.237, "beta": 108.98}, "sites": [["Cs", "1a", 0, 0, 0], ["Cs", "1e", 0.5, 0.5, 0], ["Ba", "1f", 0, 0.5, 0.5], ["Ce", "1g", 0.5, 0, 0.5], ["O", "2m", 0.282, 0, 0.6684], ["O", "2n", 0.3024, 0.5, 0.3256]], "relaxed_in": "r²SCAN", "starting_structure": "a calculated one from the Alexandria database"}, "values": {"r²SCAN_gap_without_the_coupling_eV": 2.3, "r²SCAN_gap_with_the_coupling_eV": 2.19, "valence_top_at": "Γ", "conduction_bottom_at": "zone-boundary point k = (0, 0.5, 0.5)", "valence_spin_splitting_meV": 0, "valence_spin_splitting_coefficient_α_eV_Å": 0, "conduction_spin_splitting_meV": 0, "conduction_spin_splitting_coefficient_α_eV_Å": 0}, "ground_state": {"method": "r²SCAN", "program": "dft", "energy_above_hull_meV_per_atom": 21, "magnetic_order": "none"}, "notes_on_the_results": {"notes": ["Without the coupling, the conduction edge at the zone-boundary point k = (0.5, 0, −0.5) has three levels within 326 meV. With it, the second pair of levels there lies 257 meV higher than the first, and the third 411 meV higher. The closest fit to one threefold level has a split-off energy of 236 meV. That doesn't count as a value, since they may be unrelated f levels of Ce.", "Without the coupling, the valence edge isn't a threefold level that lies clear of the other bands, so it gets no split-off energy.", "The remaining notes are on the crystal's structure and ground state.", "The crystal lies 21 meV per atom above another structure of this formula, one from our own calculations in space group C2/m."]}, "run_times": {"this_property": ["r²SCAN+SOC single point with band energies (8 atoms, 54 k-points, with a search for the band edges over many further k-points): 9 s on 16 vCPUs (Intel Xeon)."]}}